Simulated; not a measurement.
{"formula": "ScWN3", "space_group": "P2_1/m", "property": "point defect", "of": {"defect": "Mg on Sc's site"}, "method": {"name": "r²SCAN supercell at one k-point, searched from several starting structures in PBEsol, relaxed in VASP, given its energies by single points in our DFT code, corrected for its size, and set against HSE06's band edges", "program": "VASP 6.6.1 for the supercells' structures, with our DFT code for their energies, our DFT code for the band edges and the permittivity, and pydefect 0.10.1 for the correction", "known_error": "Twenty-four acceptors' levels were 0.26 eV from measured ones on average, and mostly too deep, and localised holes were up to 0.8 eV too deep; formation energies were 0.5 eV off for Schottky and Frenkel pairs, nearly all in halides, and a like calculation of neutral oxygen vacancies was 0.8 eV off. All those tests but the oxygen vacancies' had VASP's energies for the supercells, and not our DFT code's. The cells weren't relaxed again in our DFT code, which would usually change the energies only slightly."}, "notes": ["Charges from +1 to −1 were calculated, in a supercell of 80 atoms whose images lie 10.6 Å apart. There, at one mean-value k-point, away from Γ, VASP relaxed nine defect structures with PBEsol, and then, with r²SCAN, the best at each charge that the defect held. A relaxation stops, often at its first step in the second functional, once it is predicted to gain under 4 meV more in the first or 8 meV in the second, and that gain is counted. One that runs out of steps may have up to 50 meV left. The size correction (after Kumagai and Oba) uses a static permittivity of 14 to 24 by axis.", "The remaining notes are on the crystal's structure and ground state.", "The gap in r²SCAN is typically 20 to 30% too narrow, by our tests."], "caution": "Some of these results are doubtful; see the notes after them.", "values": {"host_band_gap_eV": 2.58, "stable_charges": null, "transition_levels": [{"charges": "0/-1", "above_valence_band_eV": null, "below_conduction_band_eV": null}], "formation_energy_with_fermi_level_at_valence_band_top_eV": {"+1": null, "0": 2.82, "-1": 3.16}, "formation_energy_with_fermi_level_in_mid_gap_eV": 1.87, "growth_for_these_energies": {"chemical_potentials_from_elements_at_0_K_eV": {"Mg": -2.9, "Sc": -4.36}, "in_equilibrium_with": ["solid ScN from the Materials Project", "solid W₂N₃ from the Materials Project", "solid MgWN₂ (structure by analogy)"]}, "unpaired_electrons": {"0": 1, "-1": 0}}, "structure": {"cell": {"a": 5.319, "b": 3.466, "c": 7.907, "beta": 107.91}, "sites": [["Sc", "2e", 0.0291, 0.25, 0.3276], ["W", "2e", 0.4823, 0.25, 0.8165], ["N", "2e", 0.2062, 0.25, 0.606], ["N", "2e", 0.6291, 0.25, 0.1129], ["N", "2e", 0.783, 0.25, 0.759]], "relaxed_in": "r²SCAN", "starting_structure": "a calculated one from the Open Quantum Materials Database"}, "ground_state": {"method": "r²SCAN", "program": "our DFT code", "energy_above_hull_meV_per_atom": 4, "magnetic_order": "none"}, "notes_on_the_results": {"notes": ["Aligned by the mean electrostatic potential, HSE06's valence-band top lies 0.43 eV below r²SCAN's, and its conduction-band bottom 0.34 eV above r²SCAN's, whose gap is 1.81 eV with the supercell's settings. These values leave out spin–orbit coupling, which hardly changes the ground state's gap. Unless it is said below, a deep level stays put while those edges move, so its depth changes by that edge's shift.", "The formation energies and levels are from single points in our DFT code with r²SCAN, at the same k-point, on the structures that VASP relaxed: the perfect cell's and the defect's at charges of +1, 0 and −1, and also as the trapped hole distorts it. The elements' energies are our DFT code's too, as the chemical potentials are. The structures, the spins, the orbitals that decide which states count and the relaxation that follows a capture are VASP's. So are r²SCAN's own gap and band edges above.", "At the level (0/−1) the hole is localised on and around one N (one with 1 Mg, 2 Sc and 1 W neighbours). Its energy is taken from the orbital that it empties, in the distorted cell with that orbital filled, since r²SCAN would spread it out, and moves with the valence-band top from r²SCAN to HSE06. In our tests holes that spread this far over their neighbours came out 0.2 to 0.3 eV too deep in a cell of the usual size. So this acceptor may really be shallow. It isn't known whether the defect can turn positive, since no starting structure put a second hole into the first one's distortion.", "At a charge of −1, it has 6 N at 2.12 to 2.39 Å, where Sc had 6 N at 2.11 to 2.29 Å. At a charge of 0 the defect has the localised hole. 32% of its orbital is on one N, with 23% on another N nearby. The first N's bond to W, of 1.83 Å, hardly changes, its 2 bonds to Sc, of 2.10 to 2.27 Å, lengthen by between 0.03 and 0.12 Å, and its bond to Mg, of 2.39 Å, lengthens by 0.15 Å.", "At a charge of +1 it or the atoms near it can rearrange, but the best such structure that was found didn't come out stable: it has 5 N at 2.03 to 2.21 Å, where Sc had 6 N at 2.11 to 2.29 Å (of which 1 N is now 2.61 Å away), and lies 0.4 Å off the site, and 2 N atoms have moved 0.7 to 0.8 Å off their sites, and two N have formed a bond of 1.47 Å.", "By these energies the crystal can't form from N₂ at 1000 K and 1 bar (−1.03 eV for N), so, of the growths that its competing phases allow, the one that needs the least of that gas is taken, whether or not it is the best. These energies put the crystal 3 meV per atom above its competing phases of other formulas, which is within the functional's error, so it is taken as level with them, which narrows the chemical potentials' range or fixes them.", "The following capture's numbers are only for information, and aren't settled, since the carrier is loosely trapped, and in GaN such a one's emission came out 0.8 eV too low. At a charge of 0 the defect can capture an electron from the conduction-band bottom, which frees 2.24 eV. The atoms then move, by 1.5 amu^½ Å in mass-weighted distance, and give 0.41 eV to phonons, so the emission peaks at 1.83 eV. Of that relaxation, 0.16 eV is the correction for the cell's size, mostly for the ions' polarisation beyond it. The motion and its forces are only those within the cell. By the forces that set off that motion, the phonons' mean energy is 56 meV, and so the Huang–Rhys factor is 7.3. That makes the band 0.36 eV wide at half its height in the cold, and 0.40 eV at 300 K. The two states' parabolas cross 2.0 eV up, which is the classical barrier to capture without light. Any error in HSE06's gap passes into these energies.", "Only the nearest neighbours are listed, so longer bonds may be left out. HSE06 often makes so wide a gap too narrow, by a few tenths of an eV or, in the widest, by over 2 eV, so levels may lie further from one edge or both than is given, and one just inside the true gap may be missed. The edges' error also passes into the formation energies of charged states, and of those with a shallow or localised carrier.", "With two or more holes, this defect may have a lower structure than the search found, since the atoms around it can then bond or move in more ways than were tried. So the values that this is likeliest to change aren't given, and the others are for the structures that were found."]}, "run_times": {"this_property": ["Our DFT code, r²SCAN single point (10 atoms, 72 k-points): 7 s on 4 vCPUs (AMD EPYC).", "Our DFT code, HSE06 single point with band energies (10 atoms, 72 k-points, bands at 4 k-points): 72 s on 16 vCPUs (AMD EPYC).", "Our DFT code, r²SCAN single point with band energies (10 atoms, 150 k-points, bands at 4 k-points): 8 s on 4 vCPUs (AMD EPYC).", "Our DFT code, r²SCAN DFPT Γ-point phonons, permittivity and Born charges with their ground state (10 atoms, 120 k-points, further k-points of its own for the field's response): 31 s on 16 vCPUs (AMD EPYC).", "pydefect, finite-size charge corrections, 17 runs: 2 to 4 s each on 4 vCPUs, summing to 42 s.", "Our DFT code, r²SCAN single point, 5 runs (80 atoms, 1 k-point): from 75 s (charged cell) to 2.9 min (spin-polarised) on 4 vCPUs (Intel Xeon), summing to 8.5 min.", "Our DFT code, r²SCAN single point with band energies (10 atoms, 150 k-points, bands at 18 k-points): 17 s on 4 vCPUs (Intel Xeon).", "Its runs, timed or not, include those on the perfect crystal, and any on an element, but not those behind its hull of competing phases."]}}